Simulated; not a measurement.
{"formula": "VP5O15", "space_group": "P2_1/m", "property": "magnetic ground state among collinear orders", "method": {"name": "r²SCAN+rVV10", "program": "dft", "known_error": "On oxides and halides that come out as metals without a U in our tests, it told rightly whether a magnet has a net moment or is an antiferromagnet in 25 of 44, and gave moments to 32 of 38 that have no magnetic order. Its competing phases and elements may have used any of our builds. Put on one zero, their energies agreed within 0.13 meV per atom in nine of ten, but about one magnetic run in fifty ended in another state."}, "notes": ["The moments are spins alone, and a site's is that within a sphere whose radius is about 0.4 of its atom's shortest bond.", "A label such as O1 counts that element's sites, in the structure's order.", "Plain r²SCAN's moments in the antiferromagnetic metals that we tested were about right where the measured ones are large, but 1 to 2 μB too high where those are about 2 μB or less. Plain r²SCAN also gives moments, small or large, to many metals that have no magnetic order.", "Without a U, r²SCAN+rVV10 can turn an insulating oxide or halide with moments into a metal."], "caution": "Some of these results are doubtful; see the notes after them.", "structure": {"cell": {"a": 5.061, "b": 13.468, "c": 8.599, "beta": 102.86}, "sites": [["V", "2a", 0, 0, 0], ["P", "2e", 0.0351, 0.25, 0.4838], ["P", "4f", 0.1606, 0.0739, 0.679], ["P", "4f", 0.5017, 0.1408, 0.9842], ["O", "2e", 0.322, 0.25, 0.4652], ["O", "2e", 0.4434, 0.25, 0.0346], ["O", "2e", 0.8437, 0.25, 0.3241], ["O", "4f", 0.0087, 0.5314, 0.2072], ["O", "4f", 0.0271, 0.6607, 0.408], ["O", "4f", 0.1987, 0.6229, 0.9784], ["O", "4f", 0.2814, 0.0065, 0.584], ["O", "4f", 0.3379, 0.0722, 0.0638], ["O", "4f", 0.3912, 0.1399, 0.7987]], "relaxed_in": "r²SCAN+rVV10", "starting_structure": "a calculated one from the Alexandria database"}, "values": {"magnetic_order": "antiferromagnetic", "kind_of_order_is_decided_in_this_method": false, "net_moment_μB_per_formula_unit": 0.0, "site_moments_μB": {"V": [0.72, -0.72], "O1": [0.3, -0.3], "O3": [0.32, -0.32], "O4": [0.03, -0.03]}, "list_of_orders": [{"order": "the ground state's order (spins opposed in none of the V–V pairs at 5.06 Å, none at 6.73 Å and all at 8.60 Å)", "energy_meV_per_magnetic_atom": -2.3}, {"order": "parallel spins", "energy_meV_per_magnetic_atom": 0}, {"order": "spins opposed in none of the V–V pairs at 5.06 Å, all at 6.73 Å and none at 8.60 Å", "energy_meV_per_magnetic_atom": 0.4}, {"order": "spins opposed in all of the V–V pairs at 5.06 Å, none at 6.73 Å and none at 8.60 Å", "energy_meV_per_magnetic_atom": 11.2}]}, "ground_state": {"method": "r²SCAN+rVV10", "program": "dft", "energy_above_hull_meV_per_atom": 106}, "notes_on_the_results": {"notes": ["By their coarse meshes of k-points, the list's energies can be several meV off.", "The magnetic order is undecided, since the lowest states are too close to rank with confidence. One of them has a net moment of 1.7 μB per formula unit, and the values are for another. Spins are parallel out to 8.42 Å, and opposed in all of the V–V pairs at 8.60 Å and in all at 8.95 Å. The spins form alternating (001) layers, 8.4 Å apart.", "This is the lowest state found from 13 collinear starts. The list's distances and energies, per V, are from rougher runs with fewer k-points, on the structure relaxed from parallel spins. With the two compared states relaxed and with the full k-points, this state lies 2.3 meV per V below parallel spins. The list leaves out further states, from +13.8 up.", "The ground state's Fermi level lies about 0.3 eV above a gap of about 0.4 eV, with 4 electrons between them for every 84 atoms, and less than 0.1 eV below a gap of about 0.8 eV, with 4 holes between them for every 84 atoms."]}}